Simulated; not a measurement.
{"formula": "RbPbCl3", "space_group": "Pm-3m", "property": "surface energy and band edges", "of": {"face": "(1 0 0)", "termination": "half a plane of RbCl, with PbCl2 at 2.80 Å beneath it as cut"}, "method": {"name": "r²SCAN+rVV10 on a slab", "program": "dft"}, "notes": ["The cut leaves half of one plane on each side, and a face that ends in a whole plane can have very different values.", "The cut breaks 19.1 Rb–Cl (3.97 Å) and 3.2 Pb–Cl (2.81 Å) bonds per nm², for the two new faces together.", "The slab is bare and stoichiometric. A learned potential (PET-OMat) chose its cut and starting positions, from which r²SCAN+rVV10 relaxed it, with its middle held.", "The values leave out spin–orbit coupling.", "The remaining notes are on the crystal's structure and ground state.", "Without spin–orbit coupling, the gap in r²SCAN+rVV10 of a halide of Tl or Pb is typically about 10% too narrow.", "With spin–orbit coupling a gap in r²SCAN+rVV10 is usually too narrow, so it needn't be nearer the real one than the gap without."], "caution": "Some of these results are doubtful; see the notes after them.", "structure": {"cell": {"a": 5.612}, "sites": [["Rb", "1a", 0, 0, 0], ["Pb", "1b", 0.5, 0.5, 0.5], ["Cl", "3c", 0, 0.5, 0.5]], "relaxed_in": "r²SCAN+rVV10", "starting_structure": "a calculated one from the Materials Cloud three-dimensional crystals database, as copied in the data set Massive Atomic Diversity", "slab": {"atoms": 40, "thickness_A": 22.4, "surface_cell": {"a": 5.61, "b": 11.22, "gamma": 90.0}}}, "values": {"surface_energy_J_per_m2": null, "ionisation_energy_eV": null, "electron_affinity_eV": null}, "ground_state": {"method": "r²SCAN+rVV10", "program": "dft", "energy_above_hull_meV_per_atom": 91, "magnetic_order": "none"}, "notes_on_the_results": {"notes": ["More than 3.5 Å below the face, neighbouring atoms move 1.4 Å against each other as the slab relaxes, so it may no longer be a piece of this crystal. So its figures are unreliable, and none is given as a value.", "The remaining notes are on the crystal's structure and ground state.", "Another structure of this formula, one built by analogy with a form of RbPbI₃, in space group Pnma, lies 72 meV per atom below the crystal."], "on_the_method": {"known_error": "None applies, since it gives no value."}}, "run_times": {"this_property": ["The learned potential PET-OMat, first guess at the structure, which DFT may not use (5 atoms): 11 s on 4 vCPUs (AMD EPYC).", "The learned potential PET-OMat, screening and relaxations of candidate slabs, 3 runs (at most 128 atoms): from 2.0 min (1 face) to 4.4 min (7 faces) on 16 vCPUs (AMD EPYC), summing to 8.6 min.", "r²SCAN+rVV10 relaxation in a fixed cell, 6 runs (cell with vacuum): from 17 s (20 atoms, 9 k-points, 7 steps) to 1.9 min (60 atoms, 4 k-points, 10 steps) on 16 vCPUs, summing to 4.9 min.", "r²SCAN+rVV10 relaxation in a fixed cell (15 atoms, 9 k-points, cell with vacuum, 7 steps): 40 s on 4 vCPUs (Intel Xeon).", "r²SCAN+rVV10 single point, 10 runs: from 8 s (5 atoms, 80 k-points) to 50 s (20 atoms, 12 k-points, cell with vacuum) on 4 vCPUs (Intel Xeon), summing to 3.8 min.", "r²SCAN+rVV10 single point, 5 runs (cell with vacuum): from 17 s (40 atoms, 8 k-points) to 44 s (60 atoms, 4 k-points) on 16 vCPUs, summing to 2.6 min.", "r²SCAN+rVV10 single point with band energies, 2 runs (cell with vacuum): 21 s (20 atoms, 16 k-points, bands at 17 k-points) and 69 s (40 atoms, 8 k-points, bands at 18 k-points) on 16 vCPUs (Intel Xeon).", "r²SCAN+rVV10 single point with band energies (5 atoms, 54 k-points, bands at 1 k-point): 8 s on 4 vCPUs (Intel Xeon).", "HSE06 single point (5 atoms, 54 k-points): 7 s on 16 vCPUs (AMD EPYC).", "HSE06 single point (15 atoms, 9 k-points, cell with vacuum): 16 s on 16 vCPUs (AMD EPYC).", "Together these used 5.1 vCPU-hours.", "These runs were for 5 cuts of its faces together."]}}